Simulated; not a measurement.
{"material": "amorphous Si₅₈La₁₆Ti₁₅B₁₁ oxide", "nominal_atomic_percent": {"B": 3.84, "La": 5.58, "O": 65.1, "Si": 20.24, "Ti": 5.24}, "how_its_cells_were_made": "The learned potential PET-MAD-S 1.6 cooled 6 melts of about 100 atoms (starting temperature 4000 to 4200 K) at 110 to 120 K/ps, with its pressure corrected to DFT's, to 45% of their starting temperature, and then to 300 K in a few ps. VASP, in r²SCAN+rVV10 without spin, then relaxed each glass's atoms and volume at 0 K. Springs kept the hot anions from pairing. So fast a quench leaves more disorder than a real glass has, and the composition may really crystallise or unmix.", "cells": 6, "density": {"method": "The volume that VASP's r²SCAN+rVV10 gave after the learned potential's quench.", "known_error": "It was 4% from the measured density (root mean square) in 45 oxide glasses and dense films.", "g_per_cm3": 3.19}, "thermal_conductivity": {"method": "Calculated by the harmonic theory of Allen and Feldman, in r²SCAN+rVV10 without spin, by our plane-wave PAW DFT code. That relaxed each cell's atoms again at its volume, to 0.003 eV/Å, and found its force constants by perturbation theory, at 500 eV and Γ. They were interpolated to 4×4×4 wavevectors, with the long-ranged forces of the Born charges. A mode's diffusivity sums its couplings to the others by the heat flux, and we gave that sum's delta function a Gaussian's standard deviation of 1.4 meV, which is four spacings of the lower half of the modes. The modes have Bose–Einstein statistics, and the structure is frozen at every temperature. Anharmonicity, the long free paths of sound waves, any electrons' heat and a film's interfaces are left out.", "known_error": "It usually reads low, and it failed its check on films. For about 55 bulk oxide glasses at room temperature, it gave a median 0.8 of the measured value, and 0.65 to 1.1 for eight in ten. About a quarter of those were measured as diffusivities, which we multiplied by our own heat capacities. For 19 oxide and nitride films the median was 0.8 too, but that range was 0.5 to 1.6, and it predicted the changes between one laboratory's films no better than assuming none. In–Zn and In–Ga–Zn oxides read 0.45 to 0.75, and no oxide of Hf or Zr could be checked. Other temperatures are nearly unchecked, and the cold values can be much lower still, as Si₃N₄'s was at 100 K.", "numerical_tests": "In tests on three to fourteen oxide cells each, other k-points, a higher cutoff or HSE06 moved the value at 300 K by under 2%. Twice the atoms moved Al₂O₃'s by 2%, and SiO₂'s by −1 ± 8%. VASP's force constants, with our own sum, agreed within 3% in two cells.", "at_300_k_w_per_m_k": 0.683, "its_standard_error_over_the_cells": 0.02, "by_cell_at_300_k_w_per_m_k": {"1": 0.647, "2": 0.767, "3": 0.669, "4": 0.697, "5": 0.61, "6": 0.71}, "thermal_diffusivity_at_300_k_mm2_per_s": 0.361, "by_temperature_w_per_m_k": {"100 K": 0.364, "150 K": 0.487, "200 K": 0.573, "250 K": 0.636, "300 K": 0.683, "400 K": 0.75, "500 K": 0.792, "600 K": 0.82}}, "minimum_thermal_conductivity": {"method": "Cahill and Pohl's formula, for comparison, with the speeds of sound from Voigt's averages of VASP's r²SCAN+rVV10 elastic constants. For those a learned potential proposed how the ions follow a strain.", "known_error": "For about 75 oxides and nitrides, the value at 300 K was a median 1.0 times the measured one, and 0.7 to 1.6 for eight in ten. Such cells' Young's moduli average about a fifth under the measured ones, so the speeds are probably a tenth low.", "longitudinal_and_transverse_speeds_km_per_s": [4.99, 2.84], "at_300_k_w_per_m_k": 0.92, "at_high_temperature_w_per_m_k": 1.0}, "thermodynamics": {"method": "Our harmonic sums over the same r²SCAN+rVV10 modes of our DFT code, at constant volume.", "known_error": "They weren't checked against measurements. They leave out anharmonicity, expansion, the glass transition and the configurational entropy.", "heat_capacity_j_per_g_k": {"100 K": 0.236, "150 K": 0.354, "200 K": 0.449, "250 K": 0.528, "300 K": 0.593, "400 K": 0.69, "500 K": 0.755, "600 K": 0.799}, "vibrational_entropy_at_300_k_j_per_k_and_mole_of_atoms": 16.4, "zero_point_energy_mev_per_atom": 94.9}, "vibrations": {"method": "Our sums over the same harmonic r²SCAN+rVV10 modes and Allen–Feldman diffusivities of our DFT code, with the cells pooled. A participation ratio is 1 where all atoms share a mode's energy equally.", "known_error": "They weren't checked against measurements. In four cells of various glasses, VASP's wavenumbers agreed within about 5 cm⁻¹ (root mean square). So small a cell describes the lowest band poorly, and overstates a localised mode's participation ratio.", "columns": ["per cent of the modes", "their mean diffusivity in mm²/s", "per cent of the conductivity at 300 K", "their mean participation ratio at Γ", "per cent of the infrared intensity at Γ, by the Born charges of every cell"], "by_wavenumber_per_cm": {"0 to 100": [8.2, 0.648, 23.0, 0.25, 0.6], "100 to 200": [14.2, 0.469, 27.8, 0.41, 2.1], "200 to 300": [12.9, 0.353, 17.6, 0.42, 3.1], "300 to 400": [12.2, 0.303, 12.9, 0.41, 6.4], "400 to 500": [10.8, 0.269, 8.7, 0.39, 9.5], "500 to 600": [7.0, 0.201, 3.6, 0.31, 4.6], "600 to 700": [5.5, 0.149, 1.7, 0.22, 5.7], "700 to 800": [5.5, 0.168, 1.5, 0.22, 6.4], "800 to 900": [4.5, 0.106, 0.6, 0.15, 10.3], "900 to 1000": [6.2, 0.172, 1.0, 0.15, 17.8], "1000 to 1100": [6.6, 0.212, 1.0, 0.17, 17.3], "1100 to 1200": [3.9, 0.229, 0.5, 0.13, 7.9], "1200 to 1300": [1.0, 0.091, 0.0, 0.04, 2.6], "1300 to 1400": [0.8, 0.059, 0.0, 0.03, 2.7], "1400 to 1500": [0.5, 0.061, 0.0, 0.02, 2.6], "1500 to 1600": [0.2, 0.036, 0.0, 0.02, 0.6]}}, "dielectric_response": {"method": "Perturbation theory in r²SCAN+rVV10 by our DFT code, on a shifted 2×2×2 mesh, with the ions' part from the harmonic modes at Γ. One soft mode can dominate that part in a cell, so these are medians over every cell.", "known_error": "These weren't themselves checked against measurements. In 356 oxide cells both constants were a median 2% above those of a method in VASP, whose static constant erred by about 25% against measured oxides. That one was 1.6 to 1.8 times too high for five of nine films with much La or Zr, and only 0.4 to 0.6 of the four highest measured constants, those of Nb₂O₅, SrTa₂O₆, LaLuO₃ and a bismuth borate.", "electronic_dielectric_constant": 2.81, "static_dielectric_constant": 8.08, "mean_born_charges_e": {"B": 2.27, "La": 3.95, "O": -1.85, "Si": 3.39, "Ti": 3.96}}, "run_times": ["r²SCAN+rVV10 relaxation, perturbation theory with a field and Allen–Feldman sums in our DFT code, 6 runs (98 to 103 atoms): 443 to 490 s each on 16 vCPUs (AMD EPYC)."]}